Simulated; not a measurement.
{"what": "The passage of one In atom through graphene with a trivacancy.", "series": ["Metals through graphene with a trivacancy (the metal changes)", "In through openings in graphene (the opening changes)"], "method": "Plane-wave PAW DFT in our DFT code, with a smooth cutoff about 390 eV, Gaussian smearing of 0.05 eV, a dipole correction and a search for lower electronic states at each minimum and top. Structures, and every value that names no other method, are from r²SCAN+rVV10 on a shifted 2×2 k-mesh, at its own lattice constant. The values of HSE06+rVV10, rev-vdW-DF2, RPBE are single points at those structures, and not their own minima or saddles. HSE06's rVV10 has our DFT code's own fitted damping. RPBE has no dispersion. Each value under energies includes the change that r²SCAN+rVV10 gave on a shifted 4×4 k-mesh. The periodic cell is neutral, with one guest, and the sheet free-standing, with no substrate, metal film or field. Energies are static, with no zero-point or thermal terms, and with collinear spin and no spin–orbit coupling.", "search": "The learned potential PET-MAD-S 1.6 proposed the structures: it dropped the atom on up to ten spots of each face (or of one, where they're alike) and put it at 16 random places in the sheet, all within 2.9 Å of the defect's middle, and relaxed 4 ways through, of which 1 had its minima relaxed in DFT. The minima and tops given here were then relaxed in r²SCAN+rVV10, with every atom free and the cell fixed, the tops by a climbing elastic band. The atom was also dropped into the widest channel in r²SCAN+rVV10 itself. The path is the lowest over all those hops, which may be joined through copies by symmetry. Hops that looked far lower than the highest weren't climbed. No path was tried on which the atom stays behind in place of one of the sheet's, so a lower route may exist. The landings and the path were chosen on the coarser k-mesh. In choosing the deepest minimum, one more within 0.15 eV of the lowest was also compared on the finer one.", "lab_check": "The barriers are unchecked, as we found no measured one for a metal's passage through a known opening. Against related measurements, mostly on supported sheets or bulk crystals, r²SCAN+rVV10 missed two of our marks. Taking a top under the free atom's energy plus 0.3 eV as passable, it gave 4 of 5 reported outcomes (3 of them inferred with DFT's help), but not the only one that was blocked, Au at bilayer silica. For K on graphene it gave a binding 46% (0.46 eV) stronger, and a height just over 7% lower, than those on graphite, against marks of 25% and 7%. It met our marks on 6 bond lengths in graphene's holes (1.2% off on average; 4 are EXAFS fits of N-doped carbon powders) and on adatoms' sites and magnetism (5 of 6 right, but not Co's site).", "known_errors": "The search can miss a lower path or minimum. A second one, with other random starts and twice the effort, moved 5 of 58 random cases' barriers by over 0.1 eV: one down by 0.4 eV (53%), and four up by 8 to 14%. Another learned potential led DFT to a barrier over 0.1 eV lower in 2 of 27 (by 4 to 5%), and to such a deeper minimum in 1 of 28 (by 7% of its binding). Cells about twice as large moved 10 barriers by 0.05 eV on average (1.5% of their mean, but 45% of the smallest), and their binding energies by up to 7%, though the cases that depend most on the k-mesh weren't among them. In 4 cases VASP, on the same structures, differed by up to 0.02 eV in the barrier (at most 8%) and up to 0.13 eV in the binding energy (29% of that one).", "definitions": "A minimum counts if the guest has pulled none of the sheet's atoms from its place and lies within 3.7 Å of the defect's axis, or else only where no other was found. A landing is the lowest such one that an atom dropped from that side relaxed into, which can lie within the sheet, or at which the proposed paths stopped at over 0.5 Å from the middle on that side, if the way from there has the same top. A barrier is the path's top over that landing, so it leaves out the energy to get away again afterwards. The binding energy is the free atom's and the empty sheet's, less that of the deepest minimum that counts, which needn't lie on the path. A height is over the sheet's middle plane, as that lies about the atom. The solid metal is tetragonal In.", "empty_sheet": {"cell": "C69", "unstrained_lattice_constant_A": 2.455, "faces_are_alike": true, "widest_straight_channel_radius_to_the_nuclei_A": 1.91, "buckling_A": 0.0, "cell_moment_muB": {"r²SCAN+rVV10": 1.0, "HSE06+rVV10": 1.0, "rev-vdW-DF2": 1.0, "RPBE": 1.0}, "about_the_moments": "On the finer k-mesh r²SCAN+rVV10 gives the cell 0.5 μB, so these moments, and the splitting of any levels, come partly from the coarser one.", "work_function_of_the_upper_face_eV": 4.8, "about": "This is the lowest form that was found from starts near the plain cut. One whose atoms have hopped to other sites could be lower.", "largest_move_as_the_opening_relaxed_A": 0.47}, "free_atom_moment_muB": {"r²SCAN+rVV10": 1.0, "HSE06+rVV10": 1.0, "rev-vdW-DF2": 1.0, "RPBE": 1.0}, "outcome": "A trap lies on the path, out of which the atom has to climb about 0.8 eV in r²SCAN+rVV10, more than the barrier from above. In r²SCAN+rVV10 the opening holds the atom 2.4 eV more tightly than the perfect sheet does, so getting away costs more than passing.", "energies": {"barrier_from_above_eV": {"r²SCAN+rVV10": 0.51, "HSE06+rVV10": 0.63, "rev-vdW-DF2": 0.77, "RPBE": 0.92}, "binding_energy_eV": {"r²SCAN+rVV10": 3.35, "HSE06+rVV10": 3.59, "rev-vdW-DF2": 2.31, "RPBE": 1.24}, "top_over_the_free_atom_eV": {"r²SCAN+rVV10": -2.53, "HSE06+rVV10": -2.48, "rev-vdW-DF2": -2.28, "RPBE": -1.47}, "top_over_the_deepest_minimum_eV": {"r²SCAN+rVV10": 0.81, "HSE06+rVV10": 1.11, "rev-vdW-DF2": 0.02}, "deepest_minimum_over_the_solid_metal_eV": {"r²SCAN+rVV10": -0.7}, "top_over_the_solid_metal_eV": {"r²SCAN+rVV10": 0.11}, "deepest_minimum_over_an_adatom_on_the_perfect_sheet_eV": {"r²SCAN+rVV10": -2.41, "HSE06+rVV10": -2.65, "rev-vdW-DF2": -1.36, "RPBE": -0.88}, "top_over_an_adatom_on_the_perfect_sheet_eV": {"r²SCAN+rVV10": -1.59, "HSE06+rVV10": -1.54, "rev-vdW-DF2": -1.34, "RPBE": -1.1}}, "landing_from_above": {"height_A": 1.91, "nearest_neighbours_A": {"C": [2.3]}, "guest_hirshfeld_moment_muB": 0.0, "guest_bader_charge_e": 0.61, "largest_move_of_a_sheet_atom_A": 0.3, "cell_moment_muB": {"r²SCAN+rVV10": 0.0, "HSE06+rVV10": 0.0, "rev-vdW-DF2": 0.0, "RPBE": 0.0}, "work_function_of_the_upper_face_eV": 4.9}, "deepest_minimum": {"height_A": -0.16, "nearest_neighbours_A": {"C": [2.03, 2.16, 2.16]}, "guest_hirshfeld_moment_muB": 0.13, "guest_bader_charge_e": 1.34, "sheet_bonds_opened": ["C–C from 1.81 to 2.69 Å", "C–C from 1.84 to 2.69 Å"], "largest_move_of_a_sheet_atom_A": 0.69, "cell_moment_muB": {"r²SCAN+rVV10": 3.0, "HSE06+rVV10": 3.0, "rev-vdW-DF2": 3.0, "RPBE": 3.0}, "work_function_of_the_upper_face_eV": 4.25}, "top_of_the_path": {"height_A": 1.44, "nearest_neighbours_A": {"C": [2.21, 2.36, 2.44]}, "guest_hirshfeld_moment_muB": 0.56, "guest_bader_charge_e": 0.88, "sheet_bonds_opened": ["C–C from 1.84 to 2.39 Å"], "largest_move_of_a_sheet_atom_A": 0.38, "cell_moment_muB": {"r²SCAN+rVV10": 1.0, "HSE06+rVV10": 1.0, "rev-vdW-DF2": 0.99, "RPBE": 1.0}, "work_function_of_the_upper_face_eV": 4.38, "energy_of_bending_the_sheet_alone_eV": 0.86}, "path": {"about": "From above to below, in r²SCAN+rVV10, without the finer mesh. Energies count from the landing from above, and the images' include the smearing's entropy.", "steps": [{"minimum_eV": 0.0, "height_A": 1.91, "nearest_neighbours_A": {"C": [2.3]}}, {"hop": "climbed", "top_eV": 0.47, "images_height_A": [1.91, 1.78, 1.44, 1.17, 0.57], "images_eV": [0.01, 0.09, 0.47, 0.32, -0.03], "images_cell_moment_muB": [0.0, 0.0, 1.0, 1.0, 1.0]}, {"minimum_eV": -0.03, "height_A": 0.57, "nearest_neighbours_A": {"C": [2.03, 2.04, 2.1]}}, {"hop": "climbed", "top_eV": 0.12, "images_height_A": [0.57, 0.02, -0.4, -0.75, -0.57], "images_eV": [-0.03, -0.23, -0.12, 0.12, -0.03], "images_cell_moment_muB": [1.0, 1.0, 1.0, 1.0, 1.0], "its_dips_relaxed": [{"minimum_eV": -0.28, "height_A": -0.17, "nearest_neighbours_A": {"C": [2.06, 2.1, 2.29, 2.3]}}]}, {"minimum_eV": -0.03, "height_A": -0.57, "nearest_neighbours_A": {"C": [2.03, 2.04, 2.1]}}, {"hop": "a copy of another by symmetry", "top_eV": 0.47, "images_height_A": [-0.57, -1.17, -1.44, -1.78, -1.91], "images_eV": [-0.03, 0.32, 0.47, 0.09, 0.01], "images_cell_moment_muB": [1.0, 1.0, 1.0, 0.0, 0.0]}, {"minimum_eV": 0.0, "height_A": -1.91, "nearest_neighbours_A": {"C": [2.3]}}], "crosses_this_far_from_the_axis_A": 0.4}, "structures": {"about": "Cartesian positions in Å, from r²SCAN+rVV10, of the guest and of 24 of the sheet's atoms about its way.", "cell": [[14.728, 0.0, 0.0], [-7.364, 12.755, 0.0], [0.0, 0.0, 14.0]], "empty": ["C -1.23 2.19 0.00", "C 0.00 1.60 0.00", "C -1.24 3.63 0.00", "C 1.39 -1.63 0.00", "C 2.46 -2.60 0.00", "C 2.37 -0.11 0.00", "C 3.69 -0.62 0.00", "C 1.23 2.19 0.00", "C 2.40 1.37 0.00", "C 0.00 4.33 0.00", "C 1.24 3.63 0.00", "C 3.74 -2.02 0.00", "C 3.64 2.16 0.00", "C -4.91 0.12 0.00", "C -3.69 -0.61 0.00", "C -2.44 -4.03 0.00", "C -3.74 -2.02 0.00", "C -2.46 -2.60 0.00", "C -2.38 -0.10 0.00", "C -3.65 2.17 0.00", "C -2.40 1.37 0.00", "C 0.00 -3.87 0.00", "C -1.38 -1.64 0.00", "C 0.00 -2.23 0.00"], "landing_from_above": ["In -0.02 -0.07 1.96", "C -1.20 2.19 0.10", "C 0.00 1.50 0.28", "C -1.23 3.63 0.00", "C 1.38 -1.66 -0.01", "C 2.46 -2.60 0.00", "C 2.39 -0.08 0.03", "C 3.69 -0.61 0.03", "C 1.20 2.19 0.10", "C 2.39 1.40 0.04", "C 0.00 4.34 -0.01", "C 1.23 3.63 0.00", "C 3.74 -2.01 0.01", "C 3.64 2.18 0.01", "C -4.90 0.12 0.02", "C -3.69 -0.61 0.03", "C -2.44 -4.03 -0.02", "C -3.74 -2.01 0.01", "C -2.47 -2.60 -0.01", "C -2.38 -0.09 0.02", "C -3.64 2.17 0.01", "C -2.39 1.39 0.04", "C 0.00 -3.88 -0.04", "C -1.39 -1.65 -0.02", "C 0.00 -2.26 -0.05"], "deepest_minimum": ["In 0.00 -0.32 -0.26", "C -1.22 2.33 0.05", "C 0.00 1.69 0.01", "C -1.23 3.74 0.11", "C 1.20 -2.12 -0.32", "C 2.44 -2.72 -0.18", "C 2.50 0.21 -0.05", "C 3.66 -0.56 -0.06", "C 1.22 2.33 0.05", "C 2.46 1.59 0.02", "C 0.00 4.44 0.11", "C 1.23 3.74 0.10", "C 3.66 -1.99 -0.10", "C 3.69 2.28 0.06", "C -4.90 0.15 -0.02", "C -3.66 -0.56 -0.07", "C -2.45 -4.14 -0.10", "C -3.67 -1.99 -0.12", "C -2.44 -2.72 -0.19", "C -2.50 0.21 -0.06", "C -3.69 2.28 0.06", "C -2.46 1.59 0.02", "C 0.00 -4.23 -0.14", "C -1.20 -2.12 -0.33", "C 0.00 -2.85 -0.29"], "top_of_the_path": ["In -0.50 -0.23 1.51", "C -1.24 2.28 0.18", "C -0.04 1.59 0.36", "C -1.24 3.68 0.03", "C 1.40 -1.76 -0.06", "C 2.49 -2.64 -0.04", "C 2.39 -0.08 0.01", "C 3.68 -0.62 0.01", "C 1.18 2.20 0.13", "C 2.37 1.38 0.05", "C 0.00 4.37 -0.01", "C 1.22 3.64 0.00", "C 3.75 -2.02 -0.02", "C 3.62 2.17 0.00", "C -4.92 0.14 0.11", "C -3.69 -0.58 0.17", "C -2.44 -4.07 -0.05", "C -3.69 -1.98 0.05", "C -2.43 -2.64 -0.04", "C -2.48 0.12 0.30", "C -3.69 2.26 0.07", "C -2.46 1.54 0.15", "C 0.04 -3.97 -0.08", "C -1.25 -1.89 -0.11", "C 0.07 -2.45 -0.10"]}, "run_times": ["relaxation with r²SCAN+rVV10 in our DFT code (2 atoms): 4 s on 8 vCPUs (AMD EPYC).", "starting structures, relaxed by the learned potential PET-MAD-S 1.6 (69 atoms): 50 s on 4 vCPUs (AMD EPYC).", "r²SCAN+rVV10 relaxations in our DFT code, with searches for lower electronic states, 24 runs (69 to 70 atoms): 84 to 425 s each on 16 vCPUs (AMD EPYC, Intel Xeon).", "a search for resting places and paths, by the learned potential PET-MAD-S 1.6 (70 atoms): 462 s on 8 vCPUs (AMD EPYC).", "r²SCAN+rVV10 climbing elastic band in our DFT code, with a search for lower electronic states at its top, 2 runs (70 atoms): 638 to 890 s each on 16 vCPUs (AMD EPYC).", "single points in our DFT code, with searches for lower electronic states, by r²SCAN+rVV10, rev-vdW-DF2, RPBE, 6 runs (1 to 70 atoms): 323 to 781 s each on 16 vCPUs (AMD EPYC, AMD EPYC 9755, Intel Xeon).", "HSE06+rVV10 single point in our DFT code, started from r²SCAN+rVV10's, with searches for lower electronic states, 5 runs (1 to 70 atoms): 22 to 32 s each on one H200.", "single points in our DFT code, with searches for lower electronic states, by r²SCAN+rVV10 (69 atoms): 124 s on 16 vCPUs (AMD EPYC).", "r²SCAN+rVV10 relaxation of the solid metal in our DFT code (1 atoms): 24 s on 8 vCPUs (AMD EPYC)."]}